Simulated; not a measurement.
{"formula": "YBiSe3", "space_group": "P2_1/m", "property": "point defect", "of": {"defect": "Bi on Y's site"}, "method": {"name": "r²SCAN+rVV10 supercell at one k-point, searched from several starting structures in PBEsol, corrected for its size, and set against HSE06's band edges", "program": "VASP 6.6.1, with our DFT code for the band edges and the permittivity, and pydefect 0.10.1 for the correction"}, "notes": ["Charges from +2 to 0 were calculated, in a supercell of 50 atoms whose images lie 10.9 Å apart. There, at one mean-value k-point, away from Γ, VASP relaxed ten defect structures with PBEsol, and then, with r²SCAN+rVV10, the best at each charge that the defect held. A relaxation stops, often at its first step in the second functional, once it is predicted to gain under 4 meV more in the first or 8 meV in the second, and that gain is counted. One that runs out of steps may have up to 50 meV left. The size correction (after Kumagai and Oba) uses a static permittivity of 12 to 38 by axis.", "Only the nearest neighbours are listed, so longer bonds may be left out.", "The remaining notes are on the crystal's structure and ground state.", "Without spin–orbit coupling, the gap in r²SCAN+rVV10 of a compound of Pb, Bi or Po can be far wider than the real one, as it is in PbTe and Bi₂Te₃.", "With spin–orbit coupling a gap in r²SCAN+rVV10 is usually too narrow, so it needn't be nearer the real one than the gap without."], "caution": "Some of these results are doubtful; see the notes after them.", "structure": {"cell": {"a": 7.117, "b": 4.118, "c": 10.389, "beta": 100.81}, "sites": [["Y", "2e", 0.235, 0.25, 0.4784], ["Bi", "2e", 0.3505, 0.25, 0.8555], ["Se", "2e", 0.5559, 0.25, 0.3531], ["Se", "2e", 0.748, 0.25, -0.0154], ["Se", "2e", 0.9761, 0.25, 0.6638]], "relaxed_in": "r²SCAN+rVV10", "starting_structure": "a calculated one from the Alexandria database"}, "values": {"host_band_gap_eV": 1.92, "stable_charges": [0], "further_charges_may_be_stable": true, "transition_levels": [], "formation_energy_with_fermi_level_at_valence_band_top_eV": {"0": 0.05}, "formation_energy_with_fermi_level_in_mid_gap_eV": 0.05, "growth_for_these_energies": {"favours_the_defect": "most", "chemical_potentials_from_elements_at_0_K_eV": {"Bi": 0.0, "Y": -4.38}, "in_equilibrium_with": ["the phases into which the crystal would decompose, in its place", "solid Bi₂Se₃ from the Materials Project", "solid Y₂Se₃ from the Materials Project"]}}, "ground_state": {"method": "r²SCAN+rVV10", "program": "our DFT code", "energy_above_hull_meV_per_atom": 36, "magnetic_order": "none"}, "notes_on_the_results": {"notes": ["Aligned by the mean electrostatic potential, HSE06's valence-band top lies 0.17 eV below r²SCAN+rVV10's, and its conduction-band bottom 0.11 eV above r²SCAN+rVV10's, whose gap is 1.64 eV with the supercell's settings. These values leave out spin–orbit coupling, which narrows the ground state's gap by 0.78 eV. Unless it is said below, a deep level stays put while those edges move, so its depth changes by that edge's shift.", "The defect is neutral at every Fermi level, with no level in the gap.", "At a charge of 0, it has 6 Se at 2.83 to 3.06 Å, where Y had 6 Se at 2.80 to 2.92 Å.", "These energies put the crystal 36 meV per atom above its competing phases of other formulas, so it is taken as level with them, which narrows the chemical potentials' range or fixes them.", "No run was made at a negative charge, since the search stops where PBEsol shows no level of the defect's own for more electrons, so such a state isn't ruled out."], "on_the_method": {"known_error": "This sort of defect wasn't checked systematically, but donors' levels deeper than 0.1 eV were 0.4 eV from measured ones on average, and anion vacancies' 0.6 eV; formation energies were 0.5 eV off for Schottky and Frenkel pairs, nearly all in halides, and a like calculation of neutral oxygen vacancies was 0.8 eV off."}}, "run_times": {"this_property": ["Our DFT code, r²SCAN single point, 2 runs (10 atoms): 10 s (36 k-points) and 18 s (144 k-points) on 4 vCPUs (AMD EPYC).", "Our DFT code, r²SCAN single point with band energies (10 atoms, 36 k-points, bands at 89 k-points): 8 s on 16 vCPUs (AMD EPYC).", "Our DFT code, r²SCAN single point with band energies, 2 runs (10 atoms, 36 k-points): 14 s (bands at 19 k-points) and 16 s (bands at 41 k-points) on 4 vCPUs (AMD EPYC).", "Our DFT code, HSE06 single point with band energies (10 atoms, 36 k-points, bands at 5 k-points): 2.4 min on 16 vCPUs (AMD EPYC).", "Our DFT code, r²SCAN single point with band energies (10 atoms, 72 k-points, bands at 4 k-points): 16 s on 4 vCPUs (AMD EPYC).", "Our DFT code, r²SCAN DFPT Γ-point phonons, permittivity and Born charges with their ground state (10 atoms, 48 k-points, further k-points of its own for the field's response): 1.7 min on 16 vCPUs (AMD EPYC).", "pydefect, finite-size charge corrections, 5 runs: 2 to 4 s each on 4 vCPUs (AMD EPYC), summing to 15 s.", "Its runs, timed or not, include those on the perfect crystal, and any on an element, but not those behind its hull of competing phases."]}}